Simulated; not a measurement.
{"formula": "YPbH", "space_group": "P-6m2", "property": "optical response and colour of a metal", "method": {"name": "r²SCAN", "program": "dft", "known_error": "In our tests on 21 metals, its reflectance near 633 nm missed the measured one by 4 percentage points in the median, but by 19 to 28 in copper, TiN and AuAl₂, and in an earlier test by 38 in VN."}, "notes": ["The spectrum is that of independent particles, without local fields or spin–orbit coupling. The free electrons' damping isn't calculated, but taken as 0.1 eV. The transitions between bands are smeared by 0.1 eV, and their lifetimes, which would smooth peaks and dips, are left out.", "A reflectance is a flat surface's at normal incidence, and the colour is that of its mirror reflection in daylight. They and ε are means over polarisations. The film is free-standing and has that mean ε, and the sunlight is AM1.5G. The sphere is far smaller than the wavelength, and a value for a range is a mean over photon energy.", "The lowest plasmon is taken as the first energy at which ε₁ rises through zero with an ε₂ under 2, or under 5 if that zero is sharp. The strongest peak of energy loss can lie far higher. Over 8 eV ε₁ often grazes zero, so the plasmon can be many eV wide, and another zero could have counted. Its energy hasn't been tested against measurement."], "values": {"unscreened_plasma_energy_of_free_electrons_eV": 5.13, "least_unscreened_plasma_energy_over_polarisations_eV": 2.49, "polarisation_of_plasmon_and_onset": "across c", "lowest_plasmon_eV": 8.37, "interband_onset_eV": 1.04, "reflectance_percent": {"450 nm": 54, "550 nm": 49, "633 nm": 45, "650 nm": 44}, "permittivity_at_633_nm": {"ε1": 9.7, "ε2": 15}, "interband_ε2": {"0.5 eV": 0.0, "0.75 eV": 0.0, "1 eV": 0.37, "1.25 eV": 4.2, "1.5 eV": 13, "2 eV": 16, "3 eV": 19, "5 eV": 8.1}, "colour_CIELAB": {"L*": 76, "a*": -2, "b*": -5, "C*": 5}, "sunlight_absorbed_by_an_opaque_piece_percent": 48, "daylight_through_a_10_nm_film_percent": 25, "width_of_hyperbolic_range_eV": 0.54, "absorption_of_a_small_sphere_in_water_um2_per_um3": {"400 to 700 nm": 13, "700 to 1350 nm": 7.7}, "mean_interband_ε2_from_800_to_2500_nm": 3.2}, "structure": {"cell": {"a": 3.683, "c": 5.152}, "sites": [["Y", "1a", 0, 0, 0], ["Pb", "1d", "1/3", "2/3", 0.5], ["H", "1e", "2/3", "1/3", 0]], "relaxed_in": "r²SCAN", "starting_structure": "a calculated one from the Alexandria database"}, "ground_state": {"method": "r²SCAN", "program": "dft", "energy_above_hull_meV_per_atom": 0, "magnetic_order": "none"}, "notes_on_the_results": {"notes": ["The free electrons' plasma energy is 5.13 eV (6.0 across c and 2.5 along c). The plasmon is given for light polarised across c, where the crystal conducts best. That polarisation's ε₁ first rises through zero at 1.31 eV, but with an ε₂ of 8.2 that is too damped to count as a plasmon. The lowest zero that is sharp, or has little loss, is the plasmon at 8.37 eV. By axis, the lowest plasmons are: none under 8 eV (a zero at 1.31 eV is too damped) across c and 0.58 eV along c.", "Up to 8 eV, the mean ε₂ of the transitions between bands has local peaks of 19 at 2.4 eV, 19 at 3.0 eV and 9.3 at 5.2 eV. For light polarised across c, the ε₂ of the transitions between bands first reaches 1 at 1.04 eV. A clear window, in which it stays under 1 just above the plasmon, is looked for only where the plasmon lies under 5 eV.", "Between 0.5 and 5 eV, a small sphere of it in water absorbs with its most prominent peak at 4.36 eV, where its cross-section for each volume is 69 μm² per μm³ and ε is −3.5 + 6.6i for the polarisation that absorbs most. The sphere's plasmon needs ε₁ near −3.5 and a small ε₂.", "From 0.62 eV to 1.16 eV the crystal is hyperbolic: ε₁ is negative for one polarisation and positive for another, and in both larger in size than ε₂. The loss matters least at 0.81 eV, where ε is −39 + 6.7i across c and 10 + 1.2i along c. Its lower end is set by the positive ε₁, and just beyond it ε is 2.1 + 2.7i along c. Its upper end is set by the negative ε₁, and just beyond it ε is −5.8 + 5.9i across c."]}, "run_times": {"this_property": ["r²SCAN single point with independent-particle optics (3 atoms, 1,296 k-points, 38 bands, k·p interpolation between the k-points): 12 s on 4 vCPUs (AMD EPYC)."]}}